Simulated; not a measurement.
{"formula": "ScAl3N4", "space_group": "Cm", "property": "electric field gradients and quadrupole couplings", "method": {"name": "r²SCAN", "program": "dft", "known_error": "In our tests on 74 crystals, 83 quadrupole couplings of various elements lay typically 10% from the measured ones, and within 25% four times in five, though small ones can be far off."}, "notes": ["The gradients are for atoms at rest. Vzz is the tensor's principal value of largest size. A coupling is the size of eQVzz/h, for the isotope's tabulated quadrupole moment Q (Stone, IAEA, INDC(NDS)-0833, 2021). A site's number counts its element's sites in the structure's order.", "The remaining notes are on the crystal's structure and ground state.", "The gap in r²SCAN is typically 20 to 30% too narrow, by our tests."], "caution": "Some of these results are doubtful; see the notes after them.", "values": {"sites": {"Sc": {"Vzz_1e21_V_per_m2": -2.33, "asymmetry": 0.87, "isotope": "45Sc", "quadrupole_coupling_size_MHz": 12.4, "highest_NQR_line_MHz": 2.44}, "Al1": {"Vzz_1e21_V_per_m2": 0.52, "asymmetry": 0.8, "Vzz_axis": "at 81° to its shortest bond (to N)", "isotope": "27Al", "quadrupole_coupling_size_MHz": 1.86, "highest_NQR_line_MHz": 0.508}, "Al2": {"Vzz_1e21_V_per_m2": 1.33, "asymmetry": 0.08, "Vzz_axis": "at 89° to its shortest bond (to N)", "isotope": "27Al", "quadrupole_coupling_size_MHz": 4.72, "highest_NQR_line_MHz": 1.41}, "Al3": {"Vzz_1e21_V_per_m2": -0.59, "asymmetry": 0.2, "Vzz_axis": "at 64° to its shortest bond (to N)", "isotope": "27Al", "quadrupole_coupling_size_MHz": 2.08, "highest_NQR_line_MHz": 0.619}, "N1": {"Vzz_1e21_V_per_m2": -2.67, "asymmetry": 0.12, "isotope": "14N", "quadrupole_coupling_size_MHz": 1.32, "highest_NQR_line_MHz": 1.03}, "N2": {"Vzz_1e21_V_per_m2": 0.55, "asymmetry": 0.02, "isotope": "14N", "quadrupole_coupling_size_MHz": 0.271, "highest_NQR_line_MHz": 0.204}, "N3": {"Vzz_1e21_V_per_m2": 2.26, "asymmetry": 0.81, "isotope": "14N", "quadrupole_coupling_size_MHz": 1.12, "highest_NQR_line_MHz": 1.06}, "N4": {"Vzz_1e21_V_per_m2": -2.79, "asymmetry": 0.03, "isotope": "14N", "quadrupole_coupling_size_MHz": 1.38, "highest_NQR_line_MHz": 1.04}}}, "structure": {"cell": {"a": 11.564, "b": 3.205, "c": 5.596, "beta": 118.94}, "sites": [["Sc", "2a", 0, 0, 0], ["Al", "2a", 0.2402, 0, 0.8994], ["Al", "2a", 0.4946, 0, 0.4882], ["Al", "2a", 0.7479, 0, 0.4151], ["N", "2a", 0.052, 0, 0.6956], ["N", "2a", 0.3007, 0, 0.2941], ["N", "2a", 0.5628, 0, 0.2479], ["N", "2a", 0.7946, 0, 0.7943]], "relaxed_in": "r²SCAN", "starting_structure": "an ordered model of a disordered alloy, made by putting other elements into a structure from the Materials Project or the Crystallography Open Database and relaxing it with the learned potential PET-OMat"}, "ground_state": {"method": "r²SCAN", "program": "dft", "energy_above_hull_meV_per_atom": 157, "magnetic_order": "none"}, "notes_on_the_results": {"notes": ["By Löwdin's projections, Al1's p orbital along the axis of Vzz holds 0.46 electrons, and the two across it 0.46 each on average; Al2's p orbital along the axis of Vzz holds 0.44 electrons, and the two across it 0.47 each on average; Al3's p orbital along the axis of Vzz holds 0.46 electrons, and the two across it 0.46 each on average. These counts move charge from anions to cations, so they compare only between sites with like neighbours, and to about 0.03 electron. In our tests an imbalance of under 0.2 electron followed the gradient poorly.", "Where the asymmetry is near 1, Vzz's sign and axis say little."]}, "run_times": {"this_property": ["r²SCAN single point with electric field gradients (8 atoms, 480 k-points): 11 s on 4 vCPUs (AMD EPYC).", "r²SCAN single point (8 atoms, 480 k-points): 12 s on 4 vCPUs (AMD EPYC).", "Together these used 92 vCPU-seconds."]}}